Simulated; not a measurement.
{"formula": "AgGaTe2", "space_group": "P-4m2", "property": "relaxed structure and formation energy", "method": {"name": "r²SCAN+rVV10", "program": "dft", "known_error": "On compounds with a large volume per atom in our tests, it missed measured formation enthalpies by 0.06 eV per atom and volumes by 1.7% on average. Its competing phases and elements may have used any of our builds. Put on one zero, their energies agreed within 0.13 meV per atom in nine of ten, but about one magnetic run in fifty ended in another state."}, "notes": ["A learned potential took the relaxation's first steps, and DFT finished it. No distortion of lower symmetry was looked for, except any that an order of spins or orbitals brings, so the crystal may be unstable against one.", "The hull is built from a list of measured and predicted phases of these elements, in the same method. Most of those were relaxed by a learned potential and then loosely by DFT, which in a few left the potential's cell as it was.", "In our tests the cohesive energies of 22 transition metals missed by 0.4 eV per atom on average, and a compound carries its elements' errors in proportion.", "The formation energy is relative to fcc Ag, α-Ga and trigonal Te.", "The relaxed crystal is itself among the listed phases, one from the Materials Project.", "r²SCAN+rVV10 puts Cu's and Ag's filled d levels too high, so such a compound's gap is typically 0.6 to 1.1 eV too narrow, and can close."], "caution": "Some of these results are doubtful; see the notes after them.", "structure": {"cell": {"a": 4.306, "c": 6.51}, "sites": [["Ag", "1a", 0, 0, 0], ["Ga", "1c", 0.5, 0.5, 0.5], ["Te", "2g", 0, 0.5, 0.262]], "relaxed_in": "r²SCAN+rVV10", "before_relaxation": {"source": "a calculated one from the Materials Project", "space_group": "P-4m2", "cell": {"a": 4.418, "c": 6.528}, "sites": [["Ag", "1a", 0, 0, 0], ["Ga", "1c", 0.5, 0.5, 0.5], ["Te", "2g", 0, 0.5, 0.2596]]}}, "values": {"formation_energy_eV_per_atom": -0.269, "energy_above_hull_meV_per_atom": 32, "cohesive_energy_eV_per_atom": 3.07, "band_gap_eV": 0.09, "gap_is_direct": true, "least_direct_gap_eV": 0.09, "density_g_per_cm3": 5.95, "volume_Å3_per_atom": 30.17, "magnetic_order": "none", "formation_energy_with_spin_orbit_eV_per_atom": -0.262, "band_gap_with_spin_orbit_eV": 0.0, "states_at_fermi_level_with_spin_orbit_per_eV_per_atom": 0.006, "dimensions_of_bonding": 3, "is_polar": false, "nearest_neighbours_Å": {"Ga–Te": 2.65, "Ag–Te": 2.75}, "neighbours": {"Ag": "4 Te at 2.75 Å [AgTe₄ tetrahedron, angles 103 to 113°]", "Ga": "4 Te at 2.65 Å [GaTe₄ tetrahedron]", "Te": "2 Ga at 2.65 Å and 2 Ag at 2.75 Å"}, "lowest_mixture_of_other_formulas": [{"formula": "AgGa5Te8", "space_group": "C2", "share_of_atoms": 0.7, "formation_energy_eV_per_atom": -0.359, "structure_is_by_analogy": true}, {"formula": "Ag2Te", "space_group": "P2_1/c", "share_of_atoms": 0.3, "formation_energy_eV_per_atom": -0.081, "structure_is_from": "the Materials Project"}], "energy_above_that_mixture_meV_per_atom": 7}, "measured": ["Measured on AgGaTe2 (chalcopyrite, I-42d): band gap 1.32 eV (300 K).", "Measured on AgGaTe2 (chalcopyrite, I-42d): band gap 1.32 eV (direct).", "Measured on AgGaTe2 (chalcopyrite, I-42d): band gap 1.32 eV (298 K, direct).", "Measured on AgGaTe2 (chalcopyrite, I-42d): band gap 1.35 eV.", "Measured on AgGaTe2 (I-42d): cohesive energy 2.81 eV per atom (mass spectrometry).", "Measured on AgGaTe2 (I-42d): cohesive energy 2.81 eV per atom (heat of atomization).", "Measured on AgGaTe2 (chalcopyrite, I-42d): density 6.05 g/cm³ (X-ray).", "Measured on AgGaTe2 (I-42d): formation enthalpy -119.6 kJ/mol, or -0.3099 eV/atom (298 K, EMF).", "Measured on AgGaTe2 (I-42d): formation enthalpy -119.6 kJ/mol (298 K, EMF).", "Measured on GaAgTe2 (I-42d): volume 29.51 Å³/atom (diffraction)."], "notes_on_the_results": {"notes": ["The values with spin–orbit coupling rest on a further run, with no atom moved. All the others leave it out. The states at the Fermi level that it has with the coupling are averaged over about 0.1 eV, and the mesh of k-points doesn't resolve so few.", "With a gap as narrow as this crystal's, r²SCAN+rVV10 can put the wrong valley lowest, as it does in Ge.", "Through its 4 Te, Ag shares corners with 4 Ag (Ag–Te–Ag 103°) and 8 Ga. Through its 4 Te, Ga shares corners with 8 Ag and 4 Ga (Ga–Te–Ga 109°).", "The crystal lies 32 meV per atom above another structure of this formula, a measured one (COD 1509354) in space group I-42d. That structure has a formation energy of −0.301 eV per atom and 30.2 Å³ per atom, and is listed with 8 atoms in its primitive cell. On its own mesh of k-points, that structure's gap is 0.8 eV in r²SCAN+rVV10 (a full calculation, which looks between those k-points, may find it up to 1 eV narrower, or closed).", "No lower state came from starting with parallel spins.", "The band gap is direct, at Γ.", "With spin–orbit coupling it has no gap, as the valence and conduction bands touch."]}, "run_times": {"relaxation_and_ground_state": ["The learned potential PET-MAD, first guess at the structure, which DFT may not use (4 atoms): 15 s on 4 vCPUs (AMD EPYC).", "r²SCAN+rVV10 single point, 5 runs (4 atoms): from 5 s (216 k-points) to 9 s (256 k-points, spin-polarised, light settings) on 4 vCPUs (AMD EPYC), summing to 36 s.", "r²SCAN+rVV10 relaxation (4 atoms, 294 k-points, 5 steps): 20 s on 4 vCPUs (AMD EPYC).", "r²SCAN+rVV10 relaxation (4 atoms, 1,694 k-points, 4 steps): 12 s on 16 vCPUs (AMD EPYC).", "r²SCAN+rVV10 single point with band energies, 3 runs (4 atoms, 384 k-points): from 7 s (bands at 13 k-points) to 13 s (bands at 186 k-points) on 4 vCPUs (AMD EPYC), summing to 29 s.", "r²SCAN+rVV10+SOC single point with band energies (4 atoms, 216 k-points, bands at 11 k-points): 21 s on 4 vCPUs (AMD EPYC).", "r²SCAN+rVV10+SOC single point with band energies (4 atoms, 216 k-points, with a search for the band edges over many further k-points): 20 s on 16 vCPUs (AMD EPYC).", "r²SCAN+rVV10+SOC single point with density of states (4 atoms, 1,372 k-points): 95 s on 16 vCPUs (Intel Xeon).", "Together these used 42 vCPU-minutes."]}}